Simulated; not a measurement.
{"formula": "Y5Pt2Sb", "space_group": "I4/mcm", "property": "surface energy and work function", "of": {"face": "(1 0 1)", "termination": "half a plane of Y, with Y at 0.12 Å and Pt at 0.94 Å beneath it as cut"}, "method": {"name": "r²SCAN on a slab", "program": "dft", "known_error": "In our r²SCAN tests, work functions were 0.2 eV too low on average and up to 0.7 (37 faces of 16 crystals), and five elements' mean surface energies within 21% of measurement; compounds' are untested."}, "notes": ["The surface stress is rough: in our test on one face of a metal, it went from 0.8 to 1.9 N/m with the mesh and the thickness.", "The cut leaves half of one plane on each side, and a face that ends in a whole plane can have very different values.", "The cut breaks 13.1 Y–Y (3.45 to 3.65 Å), 9.9 Y–Pt (2.97 to 3.01 Å), 8.2 Y–Sb (3.30 to 3.39 Å) and 1.6 Pt–Pt (3.05 Å) bonds per nm², for the two new faces together.", "The slab is bare and stoichiometric. A learned potential (PET-OMat) chose its cut and starting positions, from which r²SCAN relaxed it. A reconstruction may have been missed, and no other thickness was tried.", "The values leave out spin–orbit coupling."], "values": {"surface_energy_J_per_m2": 1.14, "work_function_eV": 2.83, "tensile_surface_stress_averaged_over_directions_N_per_m": 0.5, "outer_atoms_move_out_from_slab_middle_A": {"Y": -0.16}}, "structure": {"cell": {"a": 7.785, "c": 13.557}, "sites": [["Y", "4c", 0, 0, 0], ["Y", "16l", 0.1566, 0.6566, 0.1386], ["Pt", "8h", 0.3615, 0.8615, 0], ["Sb", "4a", 0, 0, 0.25]], "relaxed_in": "r²SCAN", "starting_structure": "a calculated one from the Materials Project", "slab": {"atoms": 64, "thickness_A": 13.5, "surface_cell": {"a": 8.73, "b": 14.05, "gamma": 97.3}}}, "ground_state": {"method": "r²SCAN", "program": "dft", "energy_above_hull_meV_per_atom": 11, "magnetic_order": "none"}, "notes_on_the_results": {"notes": ["Another cut of this face gives 1.16 J/m², as the mean of its two sides."]}, "run_times": {"this_property": ["The learned potential PET-OMat, first guess at the structure, which DFT may not use (16 atoms): 9 s on 4 vCPUs (Intel Xeon).", "The learned potential PET-OMat, screening and relaxations of candidate slabs, 3 runs (at most 112 atoms): from 54 s (1 face) to 3.4 min (13 faces) on 16 vCPUs, summing to 5.2 min.", "r²SCAN relaxation in a fixed cell, 7 runs (cell with vacuum): from 31 s (32 atoms, 25 k-points, 5 steps) to 2.2 min (64 atoms, 15 k-points, 5 steps) on 16 vCPUs, summing to 8.6 min.", "r²SCAN single point, 12 runs: from 28 s (32 atoms, 49 k-points, cell with vacuum) to 3.3 min (64 atoms, 28 k-points, cell with vacuum) on 16 vCPUs, summing to 15 min.", "Together these used 7.7 vCPU-hours.", "These runs were for 7 cuts of its faces together."]}}